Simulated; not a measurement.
{"formula": "Pd", "space_group": "P6_3/mmc", "property": "electric field gradients and quadrupole couplings", "method": {"name": "r²SCAN", "program": "our DFT code", "known_error": "In our tests on 74 crystals, none a known magnet or with a U, 83 quadrupole couplings lay typically 10% from the measured ones, but small ones can be far off, and in four salts with nearly degenerate d orbitals Fe's Mössbauer splittings were mostly 1.6 to 3 times too large."}, "notes": ["The gradients are for atoms at rest. Vzz is the tensor's principal value of largest size. A coupling is the size of eQVzz/h, for the isotope's tabulated quadrupole moment Q (Stone, IAEA, INDC(NDS)-0833, 2021). A site's number counts its element's sites in the structure's order.", "The gradients are those of the magnetic state, whose order, uneven filling of the orbitals or slight distortion can give a site a gradient or an asymmetry that the structure's symmetry forbids. Where it makes a site's atoms differ, the largest is given. An NQR line leaves out the hyperfine field of that order, which would split it."], "caution": "Some of these results are doubtful; see the notes after them.", "values": {"sites": {"Pd1": {"Vzz_1e21_V_per_m2": -1.22, "asymmetry": 0.0, "Vzz_axis": "along c", "isotope": "105Pd", "quadrupole_coupling_size_MHz": 19.5, "highest_NQR_line_MHz": 5.85}, "Pd2": {"Vzz_1e21_V_per_m2": -0.21, "asymmetry": 0.0, "Vzz_axis": "along c", "isotope": "105Pd", "quadrupole_coupling_size_MHz": 3.34, "highest_NQR_line_MHz": 1.0}}}, "structure": {"cell": {"a": 2.76, "c": 9.095}, "sites": [["Pd", "2a", 0, 0, 0], ["Pd", "2c", "1/3", "2/3", 0.25]], "relaxed_in": "r²SCAN", "starting_structure": "a calculated one from the Open Quantum Materials Database"}, "ground_state": {"method": "r²SCAN", "program": "our DFT code", "energy_above_hull_meV_per_atom": 14, "magnetic_order": "ferromagnetic"}, "notes_on_the_results": {"notes": ["At Pd2, a coarser mesh of k-points changes the gradient by 9%.", "By Löwdin's projections, Pd1's d orbitals hold 9.27 electrons, and dxy + dx²−y² − (dxz + dyz)/2 − dz² is −0.03, with z along the axis of Vzz; Pd2's d orbitals hold 9.27 electrons, and dxy + dx²−y² − (dxz + dyz)/2 − dz² is 0.00, with z along the axis of Vzz. These counts move charge from anions to cations, so they compare only between sites with like neighbours, and to about 0.03 electron. A positive imbalance makes Vzz more positive, but uneven p orbitals, which aren't counted, often outweigh it.", "The gradient at Pd1 and Pd2 is what is left of large parts that cancel. In our repeats of gradients over 0.3 × 10²¹ V/m² that passed our other checks, our DFT code's and VASP's sizes differed by over a quarter at 3 of 36 sites of Pd and 12 of 55 of Pt.", "The remaining notes are on the crystal's structure and ground state.", "Another structure of this formula, a measured one (COD 9008478) in space group Fm-3m, lies 14 meV per atom below the crystal.", "DFT often gives a metal weak moments that the real one lacks, so this one's may not be real."]}, "run_times": {"this_property": ["Our DFT code, r²SCAN single point with electric field gradients, 2 runs (4 atoms, spin-polarised): 24 s (7,569 k-points) and 61 s (20,800 k-points) on 16 vCPUs (AMD EPYC).", "Our DFT code, r²SCAN single point (4 atoms, 4,608 k-points, spin-polarised): 58 s on 4 vCPUs (AMD EPYC).", "Together these used 27 vCPU-minutes."]}}